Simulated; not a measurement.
{"formula": "Hf4Nb2Ga3C3", "space_group": "C2/c", "property": "electric field gradients and quadrupole couplings", "method": {"name": "r²SCAN", "program": "dft", "known_error": "In our tests on 74 crystals, 83 quadrupole couplings of various elements lay typically 10% from the measured ones, and within 25% four times in five, though small ones can be far off."}, "notes": ["The gradients are for atoms at rest. Vzz is the tensor's principal value of largest size. A coupling is the size of eQVzz/h, for the isotope's tabulated quadrupole moment Q (Stone, IAEA, INDC(NDS)-0833, 2021). A site's number counts its element's sites in the structure's order.", "Spin–orbit coupling is left out, which can move the gradients at and beside Hf. In our tests it moved some heavy elements' by next to nothing, and Bi's in Bi₂Se₃ by over half."], "structure": {"cell": {"a": 9.684, "b": 5.595, "c": 14.118, "beta": 103.19}, "sites": [["Hf", "8f", 0.1147, 0.0803, 0.0937], ["Hf", "8f", 0.2173, 0.0848, 0.4063], ["Nb", "8f", 0.0569, 0.4156, 0.9167], ["Ga", "4e", 0, 0.8844, 0.25], ["Ga", "8f", 0.1506, 0.4324, 0.2491], ["C", "4c", 0.25, 0.25, 0], ["C", "8f", 0.0832, 0.2499, 0.5]], "relaxed_in": "r²SCAN", "starting_structure": "a calculated one from the Open Quantum Materials Database"}, "values": {"sites": {"Hf1": {"Vzz_1e21_V_per_m2": 6.0, "asymmetry": 0.19, "isotope": "177Hf", "quadrupole_coupling_size_MHz": 489, "highest_NQR_line_MHz": 104}, "Hf2": {"Vzz_1e21_V_per_m2": 6.01, "asymmetry": 0.24, "isotope": "177Hf", "quadrupole_coupling_size_MHz": 490, "highest_NQR_line_MHz": 104}, "Nb": {"Vzz_1e21_V_per_m2": 3.3, "asymmetry": 0.34, "isotope": "93Nb", "quadrupole_coupling_size_MHz": 25.5, "highest_NQR_line_MHz": 4.21}, "Ga1": {"Vzz_1e21_V_per_m2": -15.1, "asymmetry": 0.23, "Vzz_axis": "at 36° to its shortest bond (to Nb)", "isotope": "69Ga", "quadrupole_coupling_size_MHz": 62.2, "highest_NQR_line_MHz": 31.4}, "Ga2": {"Vzz_1e21_V_per_m2": -15.0, "asymmetry": 0.2, "Vzz_axis": "at 37° to its shortest bond (to Nb)", "isotope": "69Ga", "quadrupole_coupling_size_MHz": 62.1, "highest_NQR_line_MHz": 31.3}, "C1": {"Vzz_1e21_V_per_m2": 0.41, "asymmetry": 0.51}, "C2": {"Vzz_1e21_V_per_m2": 0.26, "asymmetry": 0.36}}}, "ground_state": {"method": "r²SCAN", "program": "dft", "energy_above_hull_meV_per_atom": 13, "magnetic_order": "none"}, "notes_on_the_results": {"notes": ["By Löwdin's projections, Ga1's p orbital along the axis of Vzz holds 1.03 electrons, and the two across it 0.65 each on average; Ga2's p orbital along the axis of Vzz holds 1.03 electrons, and the two across it 0.65 each on average. These counts move charge from anions to cations, so they compare only between sites with like neighbours, and to about 0.03 electron. In our tests such counts followed large changes of a gradient, but not always those of about 10%.", "At Hf1, Hf2, Nb, C1 and C2, a coarser mesh of k-points may change the gradient by up to a quarter, or by 0.04 × 10²¹ V/m² where it is small."]}, "run_times": {"this_property": ["r²SCAN single point with electric field gradients, 2 runs (24 atoms): 42 s (243 k-points) and 84 s (576 k-points) on 16 vCPUs (Intel Xeon).", "r²SCAN single point (24 atoms, 243 k-points): 1.7 min on 16 vCPUs (Intel Xeon).", "Together these used 61 vCPU-minutes."]}}